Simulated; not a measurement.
{"formula": "ScGe", "space_group": "Immm", "property": "Bader charges", "method": {"name": "r²SCAN, with Bader's analysis of the density", "program": "our DFT code", "known_error": "In our tests on over 100 crystals, our DFT code's and VASP's mean charges of an element differed by 0.01 e in the median, and by about 0.3 e at most, in perchlorates, where our DFT code's match a calculation with all the electrons."}, "notes": ["Sites are numbered by element in the order of the structure's list, and are given only where an element's atoms differ by 0.05 e or more.", "A Bader charge is not an oxidation state: in a salt it's usually smaller, and in an alloy it also counts how the atoms share the space.", "Our own script averages the atoms' charges, and gives any maximum of the density on a bond between two like atoms of a non-metal or metalloid to those atoms.", "Electrons between the atoms, as in an electride, count as an atom's unless the density has a maximum there."], "structure": {"cell": {"a": 3.942, "b": 3.939, "c": 14.906}, "sites": [["Sc", "2a", 0, 0, 0], ["Sc", "4j", 0.5, 0, 0.1746], ["Ge", "2c", 0.5, 0.5, 0], ["Ge", "4j", 0.5, 0, 0.3586]], "relaxed_in": "r²SCAN", "starting_structure": "a calculated one from the Alexandria database"}, "values": {"mean_charges_e": {"Sc": 1.48, "Ge": -1.48}, "charges_of_unlike_sites_e": {"Sc1": 1.43, "Sc2": 1.5, "Ge1": -1.01, "Ge2": -1.71}, "mean_basin_volumes_Å3": {"Sc": 12.0, "Ge": 26.6}}, "ground_state": {"method": "r²SCAN", "program": "our DFT code", "energy_above_hull_meV_per_atom": 112, "magnetic_order": "none"}, "notes_on_the_results": {"notes": ["The remaining notes are on the crystal's structure and ground state.", "The crystal lies 112 meV per atom above another structure of this formula, one from the Materials Project in space group Cmcm."]}, "run_times": {"this_property": ["Our DFT code, r²SCAN single point with Bader charges (6 atoms, 800 k-points): 31 s on 4 vCPUs (Intel Xeon)."]}}